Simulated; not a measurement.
{"formula": "MoBr3", "space_group": "Pmmn", "property": "a calculation that gave no result", "of": "relaxed structure and ground state", "method": {"name": "r²SCAN-L", "program": "VASP 6.6.1", "in_general": "The crystal is relaxed with density functional theory in VASP, a plane-wave PAW code, using r²SCAN-L, a meta-GGA functional that takes the density's Laplacian in place of the orbitals' kinetic energy, with spin. DFT starts from a learned potential's guess (PET-MAD or PET-OMat) where that lies near the starting structure, and from the starting structure too where the guess goes far. A few collinear magnetic orders are tried wherever a moment survives, and the relaxation keeps the starting symmetry unless such an order lowers it. All this is at 0 K, for perfectly ordered crystals, without zero-point energy, spin–orbit coupling, a Hubbard U or long-range dispersion forces. VASP gives the energies, forces and stresses, and our own optimiser moves the atoms and the cell, with the stress corrected for the finite cutoff. With moments it converges badly in VASP at these settings. In our tests on 16 small magnets a tenth of its runs failed, and only four crystals had a result after four or more hours on 16 CPUs. Four elements that it doesn't take here converged in it to energies that seem too low by over 0.1 eV per atom, and a compound could do the same."}, "notes": ["Its times may leave out other runs that it had begun."], "structure": {"relaxed_in": null, "starting_structure": "a measured one from the Crystallography Open Database", "before_relaxation": {"space_group": "Pmmn", "origin_choice": 2, "cell": {"a": 6.077, "b": 11.442, "c": 6.605}, "sites": [["Mo", "4f", 0.0135, 0.25, 0.2461], ["Br", "2a", 0.25, 0.25, 0.9273], ["Br", "2b", 0.25, 0.75, 0.4427], ["Br", "4e", 0.25, 0.0896, 0.4069], ["Br", "4e", 0.25, 0.5955, 0.9082]]}}, "notes_on_the_results": {"notes": ["The electrons settled in another state when the bands were calculated."]}, "run_times": {"this_calculation": ["VASP, r²SCAN-L single point, 21 runs (16 atoms, light settings): from 3.0 min (12 k-points) to 26 min (12 k-points, spin-polarised) on 4 vCPUs, summing to 4.3 h.", "VASP, r²SCAN-L single point, 38 runs: from 3.1 min (16 atoms, 64 k-points) to 67 min (32 atoms, 8 k-points, spin-polarised, light settings) on 16 vCPUs, summing to 13 h.", "The learned potential PET-OMat, finite-difference Hessian to precondition DFT's relaxation, 27 runs: from 8 s (16 atoms) to 14 s (32 atoms) on 4 vCPUs, summing to 4.6 min.", "VASP, r²SCAN-L relaxation, 18 runs: from 8.8 min (16 atoms, 48 k-points, 3 steps) to 3.3 h (32 atoms, 6 k-points, spin-polarised, 7 steps) on 16 vCPUs, summing to 30 h.", "VASP, r²SCAN-L relaxation, 9 runs (spin-polarised): from 48 min (16 atoms, 48 k-points, 5 steps) to 4.6 h (32 atoms, 9 k-points, 10 steps) on 32 vCPUs, summing to 24 h.", "VASP, r²SCAN-L relaxation, with its SCF unconverged (16 atoms, 18 k-points, spin-polarised): 1.8 h on 16 vCPUs (AMD EPYC).", "VASP, r²SCAN-L relaxation, with its SCF unconverged (16 atoms, 64 k-points, spin-polarised): 6.3 h on 32 vCPUs (AMD EPYC).", "VASP, check of an input that wasn't run, unfinished: 2 s on 16 vCPUs (AMD EPYC).", "VASP, check of an input that wasn't run, unfinished: 2 s on 32 vCPUs (AMD EPYC).", "VASP, r²SCAN-L single point with band energies, 3 runs (16 atoms, 64 k-points, bands at 131 k-points, spin-polarised): 42 to 72 min each on 16 vCPUs (AMD EPYC), summing to 2.7 h.", "Together these used 1746 vCPU-hours."]}}